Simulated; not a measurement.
{"formula": "LaAuSb2", "space_group": "I4/mmm", "property": "relaxed structure and formation energy", "method": {"name": "r²SCAN+rVV10", "program": "dft"}, "notes": ["A learned potential took the relaxation's first steps, and DFT finished it. No distortion of lower symmetry was looked for, except any that an order of spins or orbitals brings, so the crystal may be unstable against one.", "The values with spin–orbit coupling rest on a further run, with no atom moved. All the others leave it out.", "The hull is built from a list of measured and predicted phases of these elements, in the same method. Most of those were relaxed by a learned potential and then loosely by DFT, which in a few left the potential's cell as it was.", "In our tests the cohesive energies of 22 transition metals missed by 0.4 eV per atom on average, and a compound carries its elements' errors in proportion.", "The states at the Fermi level are averaged over about 0.1 eV.", "A label such as Sb1 counts that element's sites, in the structure's order.", "The formation energy is relative to double hcp La, fcc Au and rhombohedral Sb."], "structure": {"cell": {"a": 4.429, "c": 21.26}, "sites": [["La", "4e", 0, 0, 0.1224], ["Au", "4d", 0, 0.5, 0.25], ["Sb", "4c", 0, 0.5, 0], ["Sb", "4e", 0, 0, 0.3339]], "relaxed_in": "r²SCAN+rVV10", "before_relaxation": {"source": "a calculated one from the Alexandria database", "space_group": "I4/mmm", "cell": {"a": 4.495, "c": 21.026}, "sites": [["La", "4e", 0, 0, 0.1223], ["Au", "4d", 0, 0.5, 0.25], ["Sb", "4c", 0, 0.5, 0], ["Sb", "4e", 0, 0, 0.3363]]}}, "values": {"formation_energy_eV_per_atom": -0.866, "energy_above_hull_meV_per_atom": 39, "cohesive_energy_eV_per_atom": 4.27, "band_gap_eV": 0.0, "states_at_fermi_level_per_eV_per_atom": 0.23, "unenhanced_sommerfeld_coefficient_mJ_per_K2_per_mol_of_atoms": 0.55, "density_g_per_cm3": 9.23, "volume_Å3_per_atom": 26.06, "magnetic_order": "none", "formation_energy_with_spin_orbit_eV_per_atom": -0.867, "band_gap_with_spin_orbit_eV": 0.0, "states_at_fermi_level_with_spin_orbit_per_eV_per_atom": 0.24, "dimensions_of_bonding": 3, "is_polar": false, "nearest_neighbours_Å": {"Au–Sb": 2.84, "Sb–Sb": 3.13, "La–Sb": 3.27}, "neighbours": {"La": "8 Sb (4 at 3.27 and 4 at 3.42 Å) and 4 Au at 3.50 Å [distorted cuboctahedron]", "Au": "4 Sb at 2.84 Å, 4 Au at 3.13 Å and 4 La at 3.50 Å", "Sb1": "4 Sb at 3.13 Å and 4 La at 3.42 Å", "Sb2": "4 Au at 2.84 Å and 4 La at 3.27 Å"}, "lowest_mixture_of_other_formulas": [{"formula": "La3Au3Sb4", "space_group": "I-43d", "share_of_atoms": 0.833, "formation_energy_eV_per_atom": -1.086, "structure_is_from": "the Materials Project"}, {"formula": "Sb", "share_of_atoms": 0.167}], "energy_above_that_mixture_meV_per_atom": 39}, "measured": ["Measured on LaAuSb2 (P4/nmm): band gap 0 eV (a metal, no gap).", "Measured on LaSb2Au (P4/nmm): volume 25.66 Å³/atom (diffraction)."], "notes_on_the_results": {"notes": ["Another structure of this formula, a measured one (COD 1510213) in space group P4/nmm, lies 8 meV per atom below the crystal. That structure has a formation energy of −0.874 eV per atom and 26.1 Å³ per atom, and is listed with 8 atoms in its primitive cell. On its own mesh of k-points, that structure's gap is zero in r²SCAN+rVV10.", "The relaxed crystal is itself among the listed phases, one built by analogy.", "No lower state came from starting with parallel spins.", "Its electrons could fill whole bands, but these overlap the next by at least 0.92 eV."], "on_the_method": {"known_error": "On compounds with a large volume per atom in our tests, it missed measured formation enthalpies by 0.06 eV per atom and volumes by 1.7% on average. Its competing phases and elements may have used any of our builds. Put on one zero, their energies agreed within 0.13 meV per atom in nine of ten, but about one magnetic run in fifty ended in another state."}}, "run_times": {"relaxation_and_ground_state": ["The learned potential PET-MAD, first guess at the structure, which DFT may not use (8 atoms): 11 s on 4 vCPUs (AMD EPYC).", "r²SCAN+rVV10 single point, 5 runs (8 atoms): from 7 s (75 k-points, spin-polarised) to 19 s (512 k-points) on 4 vCPUs, summing to 56 s.", "r²SCAN+rVV10 relaxation (8 atoms, 243 k-points, 6 steps): 8 s on 16 vCPUs (Intel Xeon).", "r²SCAN+rVV10 single point with band energies (8 atoms, 243 k-points, bands at 127 k-points): 7 s on 16 vCPUs (AMD EPYC).", "r²SCAN+rVV10 single point with density of states (8 atoms, 147 k-points, 1,176-point k-mesh for the density of states): 6 s on 16 vCPUs (AMD EPYC).", "r²SCAN+rVV10+SOC single point with density of states (8 atoms, 147 k-points, 1,176-point k-mesh for the density of states): 16 s on 16 vCPUs (AMD EPYC).", "Together these used 14 vCPU-minutes."]}}